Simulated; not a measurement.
{"formula": "CuZn2(PO4)2", "space_group": "P-1", "property": "magnetic ground state among collinear orders", "method": {"name": "r²SCAN", "program": "dft", "known_error": "On insulators without a U in our tests, it told rightly whether a magnet has a net moment or is an antiferromagnet in 124 of 135, missed measured ordered moments by 0.4 μB on average, and gave an order to 9 of 22 that really have none. Its competing phases and elements may have used one too. Put on one zero, their energies agreed within 0.13 meV per atom in nine of ten, but about one magnetic run in fifty ended in another state."}, "notes": ["The moments are spins alone, and a site's is that within a sphere whose radius is about 0.4 of its atom's shortest bond.", "A label such as O2 counts that element's sites, in the structure's order."], "caution": "Some of these results are doubtful; see the notes after them.", "structure": {"cell": {"a": 4.861, "b": 5.207, "c": 6.483, "alpha": 71.48, "beta": 86.68, "gamma": 67.84}, "sites": [["Cu", "1a", 0, 0, 0], ["Zn", "2i", 0.2816, 0.2492, 0.3092], ["P", "2i", 0.3579, 0.3556, 0.7742], ["O", "2i", 0.1452, 0.6662, 0.6593], ["O", "2i", 0.2338, 0.225, 0.9916], ["O", "2i", 0.3358, 0.6379, 0.1727], ["O", "2i", 0.401, 0.1556, 0.633]], "relaxed_in": "r²SCAN", "starting_structure": "a calculated one from the Open Quantum Materials Database"}, "values": {"magnetic_order": "antiferromagnetic", "kind_of_order_is_decided_in_this_method": false, "net_moment_μB_per_formula_unit": 0.0, "site_moments_μB": {"Cu": [0.69, -0.69], "O2": [0.05, -0.05], "O3": [0.06, -0.06]}, "list_of_orders": [{"order": "the ground state's order (spins opposed in none of the Cu–Cu pairs at 4.86 Å, all at 5.21 Å and none at 6.48 Å)", "energy_meV_per_magnetic_atom": -0.5}, {"order": "spins opposed in none of the Cu–Cu pairs at 4.86 Å, all at 5.21 Å and all at 6.48 Å", "energy_meV_per_magnetic_atom": -0.5}, {"order": "spins opposed in none of the Cu–Cu pairs at 4.86 Å, none at 5.21 Å and all at 6.48 Å", "energy_meV_per_magnetic_atom": -0.1}, {"order": "parallel spins", "energy_meV_per_magnetic_atom": 0}, {"order": "spins opposed in all of the Cu–Cu pairs at 4.86 Å, all at 5.21 Å and none at 6.48 Å", "energy_meV_per_magnetic_atom": 1.1}]}, "ground_state": {"method": "r²SCAN", "program": "dft", "energy_above_hull_meV_per_atom": 0}, "notes_on_the_results": {"notes": ["By their coarse meshes of k-points, the list's energies can be several meV off.", "The magnetic order is undecided, since the lowest states are too close to rank with confidence. One of them has a net moment of 1.0 μB per formula unit, and the values are for another. Spins are parallel out to 4.86 Å, and opposed in all of the Cu–Cu pairs at 5.21 Å and in all at 5.63 Å. The spins form alternating (010) layers, 4.6 Å apart.", "This is the lowest state found from ten collinear starts. The list's distances and energies, per Cu, are from rougher runs with fewer k-points, on the structure relaxed from parallel spins. With the full k-points, and relaxed only where that promised a gain, this state lies 0.5 meV per Cu below parallel spins. Relaxing this order promised next to no gain, so its structure is the one to which the parallel start relaxed. The gap depends on the order: in r²SCAN and on the same k-points, another state, with a net moment of 1.0 μB per formula unit, has a gap that is 0.11 eV narrower. The list leaves out further states, from +1.1 up.", "Without a U, the gap in r²SCAN of a compound with moments on an open d shell can be several times too narrow."]}}